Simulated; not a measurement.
{"formula": "Ca2Ga2Sn2O9", "space_group": "Pbcn", "property": "electric field gradients and quadrupole couplings", "method": {"name": "r²SCAN", "program": "dft", "known_error": "In our tests on 74 crystals, 83 quadrupole couplings of various elements lay typically 10% from the measured ones, and within 25% four times in five, though small ones can be far off."}, "notes": ["The gradients are for atoms at rest. Vzz is the tensor's principal value of largest size. A coupling is the size of eQVzz/h, for the isotope's tabulated quadrupole moment Q (Stone, IAEA, INDC(NDS)-0833, 2021). A site's number counts its element's sites in the structure's order.", "Spin–orbit coupling is left out, which can move the gradients at and beside Sn. In our tests it moved some heavy elements' by next to nothing, and Bi's in Bi₂Se₃ by over half.", "The remaining notes are on the crystal's structure and ground state.", "The gap in r²SCAN is typically 20 to 30% too narrow, by our tests."], "caution": "Some of these results are doubtful; see the notes after them.", "values": {"sites": {"Ca": {"Vzz_1e21_V_per_m2": 1.4, "asymmetry": 0.92, "isotope": "43Ca", "quadrupole_coupling_size_MHz": 1.38, "highest_NQR_line_MHz": 0.268}, "Ga": {"Vzz_1e21_V_per_m2": 2.79, "asymmetry": 0.85, "Vzz_axis": "at 71° to its shortest bond (to O)", "isotope": "69Ga", "quadrupole_coupling_size_MHz": 11.6, "highest_NQR_line_MHz": 6.43}, "Sn": {"Vzz_1e21_V_per_m2": 7.99, "asymmetry": 0.99}, "O1": {"Vzz_1e21_V_per_m2": 8.15, "asymmetry": 0.78, "isotope": "17O", "quadrupole_coupling_size_MHz": 5.05, "highest_NQR_line_MHz": 1.38}, "O2": {"Vzz_1e21_V_per_m2": 8.61, "asymmetry": 0.49, "isotope": "17O", "quadrupole_coupling_size_MHz": 5.33, "highest_NQR_line_MHz": 1.53}, "O3": {"Vzz_1e21_V_per_m2": -6.47, "asymmetry": 0.69, "isotope": "17O", "quadrupole_coupling_size_MHz": 4.01, "highest_NQR_line_MHz": 1.12}, "O4": {"Vzz_1e21_V_per_m2": -7.17, "asymmetry": 0.95, "isotope": "17O", "quadrupole_coupling_size_MHz": 4.44, "highest_NQR_line_MHz": 1.18}, "O5": {"Vzz_1e21_V_per_m2": 6.49, "asymmetry": 0.66, "isotope": "17O", "quadrupole_coupling_size_MHz": 4.02, "highest_NQR_line_MHz": 1.12}}}, "structure": {"cell": {"a": 8.975, "b": 5.558, "c": 15.225}, "sites": [["Ca", "8d", 0.0693, 0.1359, 0.1481], ["Ga", "8d", 0.1525, 0.3101, 0.5262], ["Sn", "8d", 0.1557, 0.3636, 0.8324], ["O", "4c", 0, 0.4788, 0.25], ["O", "8d", 0.0237, 0.2143, 0.9251], ["O", "8d", 0.1582, 0.3115, 0.4048], ["O", "8d", 0.1679, 0.0348, 0.7722], ["O", "8d", 0.2232, 0.4159, 0.0768]], "relaxed_in": "r²SCAN", "starting_structure": "a guess, made by putting other elements into another crystal's structure, and relaxing or resizing it with learned potentials"}, "ground_state": {"method": "r²SCAN", "program": "dft", "energy_above_hull_meV_per_atom": 0, "magnetic_order": "none"}, "notes_on_the_results": {"notes": ["By Löwdin's projections, Ga's p orbital along the axis of Vzz holds 0.42 electrons, and the two across it 0.44 each on average. These counts move charge from anions to cations, so they compare only between sites with like neighbours, and to about 0.03 electron. In our tests an imbalance of under 0.2 electron followed the gradient poorly.", "Where the asymmetry is near 1, Vzz's sign and axis say little."]}, "run_times": {"this_property": ["r²SCAN single point with electric field gradients (60 atoms, 60 k-points): 22 s on 16 vCPUs (AMD EPYC).", "r²SCAN single point (60 atoms, 60 k-points): 89 s on 16 vCPUs (Intel Xeon).", "Together these used 30 vCPU-minutes."]}}